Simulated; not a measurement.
{"formula": "TlGeIBr2", "space_group": "Cm", "property": "band gap", "method": {"name": "HSE06, without phonons or spin–orbit coupling, but for the values that name the coupling", "program": "dft", "known_error": "In our tests on 150 semiconductors to which it gave 1 to 4 eV, HSE06 missed the measured gap by 0.3 eV on average, and was up to about 1 eV too narrow in ionic ones."}, "notes": ["The change that spin–orbit coupling makes to the gap is from HSE06 made self-consistent with it.", "If this is a halide perovskite, its gap with the coupling is far too narrow: in our tests by 0.5 eV with germanium, and in static cubic cells by 1.1 to 2.1 with tin and 1.5 with lead.", "Coordinates of k are in the reciprocal axes of the conventional cell.", "The remaining notes are on the crystal's structure and ground state.", "The ground state's two gaps alone don't show whether spin–orbit coupling has inverted the bands."], "caution": "The crystal's structure or ground state is in some doubt; see the notes after the results.", "structure": {"cell": {"a": 7.905, "b": 7.651, "c": 5.966, "beta": 86.39}, "sites": [["Tl", "2a", 0, 0, 0], ["Ge", "2a", 0.4921, 0, 0.3863], ["I", "2a", 0.4623, 0, 0.8521], ["Br", "4b", 0.2094, 0.2547, 0.346]], "relaxed_in": "r²SCAN+rVV10", "starting_structure": "a calculated one, made by putting other elements into a structure from the Materials Project or the Crystallography Open Database and relaxing it with the learned potential PET-OMat"}, "values": {"band_gap_eV": 1.08, "gap_type": "direct", "valence_top_at": "zone-boundary point k = (1, 0, 0.5)", "conduction_bottom_at": "zone-boundary point k = (1, 0, 0.5)", "least_direct_gap_eV": 1.08, "band_gap_with_spin_orbit_eV": 1.0, "gap_type_with_spin_orbit": "indirect, but nearly direct", "least_direct_gap_with_spin_orbit_eV": 1.02}, "ground_state": {"method": "r²SCAN+rVV10", "program": "dft", "energy_above_hull_meV_per_atom": 50, "band_gap_eV": 0.8, "band_gap_with_spin_orbit_eV": 0.73, "magnetic_order": "none"}, "notes_on_the_results": {"notes": ["The remaining notes are on the crystal's structure and ground state.", "The crystal's relaxation moved far from the starting structure.", "The crystal's strongest bonds, judged by their lengths, formed layers before its relaxation, and now form a three-dimensional network."]}, "run_times": {"this_property": ["HSE06 single point with band energies, 3 runs (5 atoms): from 14 s (48 k-points, bands at 4 k-points) to 26 s (108 k-points, bands at 3 k-points) on 16 vCPUs (Intel Xeon), summing to 61 s.", "HSE06+SOC single point with band energies (5 atoms, 75 k-points, bands at 2 k-points): 3.2 min on 16 vCPUs (Intel Xeon).", "Together these used 67 vCPU-minutes."]}}